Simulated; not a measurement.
{"formula": "Ca2Sb2O6(O2)", "space_group": "P-1", "property": "effective masses", "method": {"name": "r²SCAN without spin–orbit coupling or phonons, as the bare bands' conductivity masses, averaged over each edge's carriers at 300 K", "program": "The DFT code and BoltzTraP2 26.3.1", "known_error": "We have no test on bands as narrow as its holes', whose masses depend strongly on the functional, and whose real carriers often hop as small polarons, while in our tests the electrons' masses of 12 semiconductors were 8% off HSE06's."}, "notes": ["A carrier's mass is the harmonic mean over directions.", "The distance to the next band is the least at one k-point, among the states within 0.1 eV of the edge.", "Values are capped at 50 mₑ. A heavier mass is only rough, and the interpolation's noise can make it far too light.", "The remaining notes are on the crystal's structure and ground state.", "The gap in r²SCAN is typically 20 to 30% too narrow, by our tests."], "values": {"electron_mass_mₑ": 0.9, "electron_masses_by_direction_mₑ": {"at 16° from a": 0.54, "at 15° from b": 0.74, "at 14° from the normal to the ab plane": 8.3}, "electron_density_of_states_mass_mₑ": 1.5, "effective_density_of_conduction_states_at_300_K_per_cm3": 4.5e+19, "conduction_bottom_at": "Γ", "distance_to_the_next_conduction_band_eV": 1.4, "hole_mass_mₑ": 11, "hole_masses_by_direction_mₑ": {"along c": 4.0, "at 6° from the normal to the bc plane": 50, "at 4° from the normal to the ac plane": "over 50"}, "hole_density_of_states_mass_mₑ": 16, "effective_density_of_valence_states_at_300_K_per_cm3": 1.6e+21, "valence_top_at": "Γ", "distance_to_the_next_valence_band_eV": 0.57}, "structure": {"cell": {"a": 5.225, "b": 5.551, "c": 6.236, "alpha": 74.04, "beta": 78.94, "gamma": 84.54}, "sites": [["Ca", "2i", 0.2105, 0.4212, 0.2657], ["Sb", "2i", 0.272, 0.0684, 0.8563], ["O", "2i", 0.0163, 0.1564, 0.1148], ["O", "2i", 0.169, 0.3573, 0.644], ["O", "2i", 0.4564, 0.7675, 0.0469], ["O", "2i", 0.4854, 0.0663, 0.3856]], "relaxed_in": "r²SCAN", "starting_structure": "a calculated one from the Alexandria database"}, "ground_state": {"method": "r²SCAN", "program": "dft", "energy_above_hull_meV_per_atom": 119, "magnetic_order": "none"}, "notes_on_the_results": {"notes": ["Holes, whose edge lies at Γ: 3.95 mₑ along c, 49.6 at 6° from the normal to the bc plane and 390 at 4° from the normal to the ac plane, with a harmonic mean of 10.9. Their density-of-states mass, with all bands and valleys, is 16.1 mₑ. At the edge's own wavevector, the next band lies 0.81 eV lower. Among the states within 0.1 eV of the edge, that vertical distance falls to about 0.57 eV."]}, "run_times": {"this_property": ["r²SCAN single point with band energies, 5 runs (12 atoms, 60 k-points): from 6 s (bands at 162 k-points) to 14 s (bands at 320 k-points) on 16 vCPUs (AMD EPYC), summing to 44 s.", "BoltzTraP2, band interpolation and Boltzmann transport (12 atoms, 2 bands, 684 irreducible k-points): 9 s on 4 vCPUs (AMD EPYC).", "Together these used 12 vCPU-minutes."]}}